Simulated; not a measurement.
{"formula": "CeTaO4Br", "space_group": "C2/m", "property": "spin–orbit splittings at the band edges", "method": {"name": "r²SCAN with spin–orbit coupling", "program": "dft", "known_error": "In our tests on 11 semiconductors with no atom heavier than tellurium, r²SCAN's split-off energies were typically 5% under the measured ones (in Carrier and Wei, arXiv:cond-mat/0403409), while its gaps are usually too narrow, and its spin splittings have had only one test against measurement (Sakano et al., arXiv:1205.3005)."}, "notes": ["The bands, and so the gap, were made self-consistent with spin–orbit coupling, with no atom moved.", "The crystal has an inversion, which with time reversal keeps every level twofold, so no band's spins are split.", "Coordinates of k are in the reciprocal axes of the conventional cell.", "The remaining notes are on the crystal's structure and ground state.", "With spin–orbit coupling a gap in r²SCAN is usually too narrow, so it needn't be nearer the real one than the gap without."], "structure": {"cell": {"a": 11.017, "b": 7.24, "c": 6.875, "beta": 110.42}, "sites": [["Ce", "4i", 0.2405, 0, 0.1387], ["Ta", "4i", 0.3734, 0, 0.762], ["O", "4i", 0.3245, 0, 0.4779], ["O", "4i", 0.4445, 0, 0.1419], ["O", "8j", 0.2123, 0.3025, 0.1683], ["Br", "4i", -0.0004, 0, 0.7503]], "relaxed_in": "r²SCAN", "starting_structure": "a calculated one from the Alexandria database"}, "values": {"r²SCAN_gap_without_the_coupling_eV": 0.77, "r²SCAN_gap_with_the_coupling_eV": 0.67, "valence_top_at": "Γ", "conduction_bottom_at": "zone-boundary point k = (0, 0, 0.5)", "valence_spin_splitting_meV": 0, "valence_spin_splitting_coefficient_α_eV_Å": 0, "conduction_spin_splitting_meV": 0, "conduction_spin_splitting_coefficient_α_eV_Å": 0}, "ground_state": {"method": "r²SCAN", "program": "dft", "energy_above_hull_meV_per_atom": 89, "magnetic_order": "none"}, "notes_on_the_results": {"notes": ["Without the coupling, neither edge is a threefold level that lies clear of the other bands, so no split-off energy is given.", "The remaining notes are on the crystal's structure and ground state.", "At its size, the gap in r²SCAN is typically 20 to 40% too narrow, by our tests, and can be under half the real one."]}, "run_times": {"this_property": ["r²SCAN+SOC single point with band energies (14 atoms, 60 k-points, with a search for the band edges over many further k-points): 25 s on 16 vCPUs (Intel Xeon)."]}}